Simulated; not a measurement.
{"formula": "ErVO4", "space_group": "I4_1/amd", "property": "phonon spectrum", "method": {"name": "harmonic phonons by finite displacements in r²SCAN", "program": "Our DFT code for the forces and phonopy 4.13 for the interpolation, with our own scripts for the force constants and sums", "known_error": "In our tests of r²SCAN on insulators without moments, the highest optical frequency at Γ, without any longitudinal shift, was typically 1.3% from the measured one (91 crystals) and the entropy at 298 K 1.2% (62), with nine in ten within about 6 and 4%, but one soft polar mode was 30% too low."}, "notes": ["The force constants are from frozen waves at 4 distinct wavevectors, on a superlattice that is at least 11 Å across.", "The LO–TO splitting is from Born charges and ε∞ found by perturbation theory in our DFT code with r²SCAN.", "The optical frequencies at Γ are without the shift of the longitudinal modes.", "The sums over the modes are given whether or not the crystal survives to each temperature, and leave out anharmonicity and thermal expansion.", "The sums also lack the part of the 4f electrons that are held in the core.", "An instability between the calculated wavevectors could be missed, as could a weak one to a uniform strain.", "The Debye temperature is that of a Debye spectrum with the same mean frequency, and can lie far from the usual one, which rests on the sound waves.", "The dispersion's lines are in the reciprocal axes of the conventional cell, and run from Γ up to the wave that doubles the primitive cell. A point with * is interpolated, which is least sure for the lowest branches, and can make a real mode imaginary. At ζ = 0 the longitudinal modes have their shift for that direction.", "Wavevectors q are in the reciprocal axes of the conventional cell.", "Our tests of these vibrations against measurement had no crystal with a partly filled 4f shell in the core.", "The remaining notes are on the crystal's structure and ground state.", "Er is calculated as trivalent, with its 4f electrons held in the core, so their moment and levels are left out. Its PAW file is pslibrary's, regenerated with an added f projector that was set by agreement with VASP.", "The gap in r²SCAN is usually too narrow, but the 4f levels that are left out, above all Pr's and Tb's, can really lie inside a wide gap, and make the real one narrower still."], "structure": {"origin_choice": 2, "cell": {"a": 7.06, "c": 6.233}, "sites": [["Er", "4a", 0, 0.75, 0.125], ["V", "4b", 0, 0.25, 0.375], ["O", "16h", 0, 0.0646, 0.1996]], "relaxed_in": "r²SCAN", "starting_structure": "a measured one from the Crystallography Open Database"}, "values": {"has_imaginary_modes": false, "highest_frequency_cm-1": 979, "optical_frequencies_at_gamma_cm-1": [95, 113, 113, 121, 160, 160, 182, 182, 185, 202, 252, 252, 252, 252, 266, 267, 315, 315, 354, 385, 396, 396, 455, 460, 495, 799, 799, 829, 841, 856, 856, 905, 924], "highest_longitudinal_frequency_at_gamma_cm-1": 974, "frequencies_at_zone_boundary_cm-1": {"q = (0, 0, 1)": [54, 54, 102, 102, 118, 118, 165, 165, 190, 190, 196, 196, 235, 235, 259, 259, 265, 265, 293, 293, 296, 296, 381, 381, 416, 416, 491, 491, 792, 792, 868, 868, 903, 903, 917, 917], "q = (1/2, 0, 1/2)": [72, 91, 112, 118, 126, 134, 137, 160, 168, 171, 197, 199, 234, 251, 258, 259, 274, 288, 300, 314, 332, 334, 347, 366, 399, 424, 463, 515, 808, 810, 814, 850, 862, 908, 912, 972], "q = (1/2, 1/2, 0)": [82, 82, 116, 116, 138, 138, 159, 159, 176, 176, 194, 194, 214, 214, 259, 259, 266, 266, 309, 309, 340, 340, 342, 342, 436, 436, 476, 476, 820, 820, 847, 847, 901, 901, 925, 925]}, "dispersion_cm-1": {"(ζ, 0, 0)": {"ζ = 0": [0, 0, 0, 95, 113, 113, 121, 160, 160, 182, 185, 202, 215, 252, 252, 253, 266, 267, 282, 315, 315, 354, 385, 396, 396, 455, 460, 495, 799, 829, 841, 856, 856, 905, 924, 945], "ζ = 1/2*": [48, 63, 101, 112, 129, 134, 140, 158, 175, 180, 186, 208, 213, 236, 253, 255, 258, 276, 280, 307, 329, 341, 346, 392, 410, 445, 464, 497, 798, 823, 843, 864, 886, 904, 914, 940], "ζ = 1": [54, 54, 102, 102, 118, 118, 165, 165, 190, 190, 196, 196, 235, 235, 259, 259, 265, 265, 293, 293, 296, 296, 381, 381, 416, 416, 491, 491, 792, 792, 868, 868, 903, 903, 917, 917]}, "(ζ, ζ, 0)": {"ζ = 0": [0, 0, 0, 95, 113, 113, 121, 160, 160, 182, 185, 202, 215, 252, 252, 253, 266, 267, 282, 315, 315, 354, 385, 396, 396, 455, 460, 495, 799, 829, 841, 856, 856, 905, 924, 945], "ζ = 1/4*": [43, 67, 88, 110, 112, 125, 128, 161, 172, 181, 188, 207, 212, 230, 253, 253, 270, 278, 285, 314, 320, 340, 377, 378, 403, 456, 459, 491, 805, 828, 840, 856, 875, 908, 915, 944], "ζ = 1/2": [82, 82, 116, 116, 138, 138, 159, 159, 176, 176, 194, 194, 214, 214, 259, 259, 266, 266, 309, 309, 340, 340, 342, 342, 436, 436, 476, 476, 820, 820, 847, 847, 901, 901, 925, 925]}, "(0, 0, ζ)": {"ζ = 0": [0, 0, 0, 95, 113, 113, 121, 160, 160, 182, 182, 185, 252, 252, 253, 253, 266, 267, 308, 315, 315, 354, 385, 396, 396, 460, 462, 495, 799, 799, 841, 856, 856, 905, 924, 974], "ζ = 1/2*": [61, 61, 86, 86, 116, 140, 141, 141, 157, 199, 199, 207, 221, 253, 253, 270, 278, 300, 300, 322, 322, 329, 349, 349, 387, 426, 466, 525, 808, 808, 822, 848, 848, 907, 914, 977], "ζ = 1": [54, 54, 102, 102, 118, 118, 165, 165, 190, 190, 196, 196, 235, 235, 259, 259, 265, 265, 293, 293, 296, 296, 381, 381, 416, 416, 491, 491, 792, 792, 868, 868, 903, 903, 917, 917]}}, "density_of_states": {"bin_width_cm-1": 50, "percent_of_modes": [1, 6, 13, 13, 6, 14, 9, 6, 5, 4, 2, 0, 0, 0, 0, 0, 9, 4, 7, 2]}, "mean_frequency_cm-1": 387, "mean_frequency_by_element_cm-1": {"Er": 133, "V": 436, "O": 439}, "debye_temperature_of_the_mean_frequency_K": 743, "widest_gap_cm-1": 267, "branch_groups": [{"branches": 28, "range_cm-1": [0, 525], "kinetic_energy_percent": {"O": 64, "Er": 21, "V": 15}}, {"branches": 8, "range_cm-1": [792, 979], "kinetic_energy_percent": {"O": 77, "V": 23}}], "zero_point_energy_meV_per_atom": 72.1, "vibrational_free_energy_meV_per_atom": {"50 K": 72, "100 K": 70, "200 K": 61, "298 K": 43, "600 K": -44, "1000 K": -214}, "vibrational_entropy_J_per_K_mol_atoms": {"50 K": 1.3, "100 K": 5.1, "200 K": 13.3, "298 K": 20.0, "600 K": 34.6, "1000 K": 46.5}, "isochoric_heat_capacity_J_per_K_mol_atoms": {"50 K": 3.1, "100 K": 8.5, "200 K": 15.1, "298 K": 18.4, "600 K": 22.6, "1000 K": 24.0}, "isochoric_specific_heat_at_298_K_J_per_g_K": 0.392, "mean_on_site_force_constant_N_per_m": {"Er": 216, "V": 825, "O": 252}, "rms_displacement_along_one_axis_at_298_K_Å": {"Er": 0.067, "V": 0.065, "O": 0.094}, "rms_displacement_along_one_axis_at_0_K_Å": {"Er": 0.03, "V": 0.036, "O": 0.06}, "rms_displacement_by_axis_at_298_K_Å": {"Er": {"c": 0.063, "perpendicular to c": 0.069}, "V": {"c": 0.058, "perpendicular to c": 0.068}, "O": {"c": 0.085, "perpendicular to c": 0.098}}}, "measured": ["Measured: highest zone-centre phonon 890 cm⁻¹ (Raman)."], "ground_state": {"method": "r²SCAN", "program": "our DFT code", "energy_above_hull_meV_per_atom": 0, "magnetic_order_without_4f_moments": "none"}, "notes_on_the_results": {"notes": ["The zone's boundary is listed only where a wave doubles the cell. The softest mode there has 66% of its kinetic energy on Er, 17% on O and 17% on V, and moves the atoms mostly perpendicular to c."]}, "run_times": {"this_property": ["Our DFT code, r²SCAN single point, 9 runs (12 atoms, 128 k-points): 13 to 34 s each on 4 vCPUs (AMD EPYC), summing to 4.6 min.", "Our DFT code, r²SCAN single point, 19 runs (24 atoms, 64 k-points): 15 to 25 s each on 16 vCPUs (AMD EPYC), summing to 6.3 min.", "Our DFT code, r²SCAN DFPT permittivity and Born charges with their ground state (12 atoms, 4×4×4 k-mesh): 27 s on 16 vCPUs (AMD EPYC).", "phonopy, phonon spectrum and thermal properties from given force constants (12 atoms): 5 s on 4 vCPUs (Intel Xeon).", "phonopy, phonon density of states from given force constants (12 atoms): 3 s on 4 vCPUs (Intel Xeon).", "phonopy, phonon dispersion from given force constants (12 atoms): 1 s on 4 vCPUs (Intel Xeon).", "Together these used 2.1 vCPU-hours."]}}